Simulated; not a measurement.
{"formula": "Hf4Nb2C3S3", "space_group": "C2/c", "property": "relaxed structure and formation energy", "method": {"name": "r²SCAN", "program": "dft", "known_error": "On compounds other than oxides and halides in our tests, it missed measured formation enthalpies by 0.06 eV per atom and volumes by 1.6% on average. Its competing phases and elements may have used any of our builds. Put on one zero, their energies agreed within 0.13 meV per atom in nine of ten, but about one magnetic run in fifty ended in another state."}, "notes": ["A learned potential took the relaxation's first steps, and DFT finished it. No distortion of lower symmetry was looked for, except any that an order of spins or orbitals brings, so the crystal may be unstable against one.", "The values with spin–orbit coupling rest on a further run, with no atom moved. All the others leave it out.", "The hull is built from a list of measured and predicted phases of these elements, in the same method. Most of those were relaxed by a learned potential and then loosely by DFT, which in a few left the potential's cell as it was.", "In our tests the cohesive energies of 22 transition metals missed by 0.4 eV per atom on average, and a compound carries its elements' errors in proportion.", "The states at the Fermi level are averaged over about 0.1 eV.", "A label such as Hf1 counts that element's sites, in the structure's order.", "Our list of phases has no other structure of this formula, so none was compared."], "structure": {"cell": {"a": 10.086, "b": 5.842, "c": 12.277, "beta": 105.85}, "sites": [["Hf", "8f", 0.1165, 0.0847, 0.1006], ["Hf", "8f", 0.2173, 0.0824, 0.3994], ["Nb", "8f", 0.0517, 0.4178, 0.9082], ["C", "4c", 0.25, 0.25, 0], ["C", "8f", 0.0851, 0.2445, 0.5001], ["S", "4e", 0, 0.909, 0.25], ["S", "8f", 0.1627, 0.4201, 0.25]], "relaxed_in": "r²SCAN", "before_relaxation": {"source": "a calculated one from the Open Quantum Materials Database", "space_group": "C2/c", "cell": {"a": 10.065, "b": 5.818, "c": 12.373, "beta": 105.68}, "sites": [["Hf", "8f", 0.1166, 0.0839, 0.1011], ["Hf", "8f", 0.2167, 0.083, 0.3989], ["Nb", "8f", 0.0522, 0.4166, 0.9071], ["C", "4c", 0.25, 0.25, 0], ["C", "8f", 0.0847, 0.2458, 0.5], ["S", "4e", 0, 0.9095, 0.25], ["S", "8f", 0.1634, 0.4198, 0.2498]]}}, "values": {"formation_energy_eV_per_atom": -1.309, "energy_above_hull_meV_per_atom": 3, "cohesive_energy_eV_per_atom": 7.14, "band_gap_eV": 0.0, "states_at_fermi_level_per_eV_per_atom": 0.35, "unenhanced_sommerfeld_coefficient_mJ_per_K2_per_mol_of_atoms": 0.82, "density_g_per_cm3": 9.85, "volume_Å3_per_atom": 14.5, "magnetic_order": "none", "formation_energy_with_spin_orbit_eV_per_atom": -1.307, "band_gap_with_spin_orbit_eV": 0.0, "states_at_fermi_level_with_spin_orbit_per_eV_per_atom": 0.35, "dimensions_of_bonding": 3, "is_polar": false, "nearest_neighbours_Å": {"Nb–C": 2.24, "Hf–C": 2.26, "Hf–S": 2.63}, "neighbours": {"Hf1": "3 C (1 at 2.26, 1 at 2.27 and 1 at 2.28 Å), 3 S (2 at 2.64 and 1 at 2.65 Å), 4 Nb (1 at 2.99, 1 at 3.35 and 2 at 3.38 Å) and 6 Hf at 3.07 to 3.53 Å [HfC₃S₃ octahedron, angles 80 to 96°]", "Hf2": "3 C (1 at 2.26, 1 at 2.27 and 1 at 2.28 Å), 3 S (1 at 2.63 and 2 at 2.65 Å), 4 Nb (1 at 2.99, 1 at 3.35 and 2 at 3.38 Å) and 6 Hf at 3.08 to 3.53 Å [HfC₃S₃ octahedron, angles 80 to 96°]", "Nb": "3 C (1 at 2.24 and 2 at 2.25 Å), 3 S (1 at 2.66 and 2 at 2.67 Å), 1 Nb at 2.89 Å and 8 Hf (2 at 2.99, 2 at 3.35 and 4 at 3.38 Å) [NbC₃S₃ octahedron, angles 76 to 100°]", "C1": "2 Nb at 2.24 Å and 4 Hf at 2.28 Å", "C2": "2 Nb at 2.25 Å and 4 Hf (2 at 2.26 and 2 at 2.27 Å)", "S1 and S2": "4 Hf at 2.63 to 2.65 Å and 2 Nb at 2.66 to 2.67 Å"}, "lowest_mixture_of_other_formulas": [{"formula": "Hf2CS", "space_group": "P6_3/mmc", "share_of_atoms": 0.667, "formation_energy_eV_per_atom": -1.489, "structure_is_from": "the Materials Project"}, {"formula": "Nb6C5", "space_group": "C2/m", "share_of_atoms": 0.172, "formation_energy_eV_per_atom": -0.699, "structure_is_from": "the Materials Project"}, {"formula": "Nb3S4", "space_group": "P6_3/m", "share_of_atoms": 0.146, "formation_energy_eV_per_atom": -1.303, "structure_is_from": "the Materials Project"}, {"formula": "Nb2C", "space_group": "Pnma", "share_of_atoms": 0.016, "formation_energy_eV_per_atom": -0.591, "structure_is_from": "the Materials Project"}], "energy_above_that_mixture_meV_per_atom": 3}, "notes_on_the_results": {"notes": ["Through its 3 C and 3 S, each Hf shares a face with 1 Hf, edges with 5 Hf and 4 Nb, and corners with 5 Hf (Hf–C/S–Hf 134 to 180°) and 4 Nb. Through its 3 C and 3 S, Nb shares a face with 1 Nb, edges with 8 Hf and 1 Nb, and corners with 8 Hf and 1 Nb (Nb–C–Nb 180°).", "The formation energy is relative to hcp Hf, bcc Nb, graphite and orthorhombic S₈.", "The relaxed crystal is itself among the listed phases, one from OQMD.", "No lower state came from starting with parallel or opposed spins."]}, "run_times": {"relaxation_and_ground_state": ["The learned potential PET-MAD, first guess at the structure, which DFT may not use (24 atoms): 10 s on 4 vCPUs (Intel Xeon).", "r²SCAN single point (24 atoms, 30 k-points, spin-polarised): 23 s on 4 vCPUs (AMD EPYC).", "r²SCAN single point, 11 runs: from 11 s (24 atoms, 100 k-points, light settings) to 63 s (48 atoms, 48 k-points, spin-polarised, light settings) on 16 vCPUs, summing to 6.0 min.", "r²SCAN relaxation, 2 runs (24 atoms): 26 s (135 k-points, 6 steps) and 33 s (288 k-points, 4 steps) on 16 vCPUs (AMD EPYC).", "r²SCAN single point with band energies (24 atoms, 144 k-points, bands at 202 k-points): 2.9 min on 16 vCPUs (Intel Xeon).", "r²SCAN single point with density of states (24 atoms, 64 k-points, 512-point k-mesh for the density of states): 46 s on 16 vCPUs (AMD EPYC).", "r²SCAN+SOC single point with density of states (24 atoms, 64 k-points, 512-point k-mesh for the density of states): 85 s on 16 vCPUs (AMD EPYC).", "Together these used 3.2 vCPU-hours."]}}